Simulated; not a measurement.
{"formula": "Ba2SnAs2", "space_group": "P4/mbm", "property": "Bader charges", "method": {"name": "r²SCAN+rVV10, with Bader's analysis of the density", "program": "our DFT code", "known_error": "In our tests on over 100 crystals, our DFT code's and VASP's mean charges of an element differed by 0.01 e in the median, and by about 0.3 e at most, in perchlorates, where our DFT code's match a calculation with all the electrons."}, "notes": ["A Bader charge is not an oxidation state: in a salt it's usually smaller, and in an alloy it also counts how the atoms share the space.", "Our own script averages the atoms' charges, and gives any maximum of the density on a bond between two like atoms of a non-metal or metalloid to those atoms.", "Electrons between the atoms, as in an electride, count as an atom's unless the density has a maximum there.", "The values leave out spin–orbit coupling."], "values": {"mean_charges_e": {"Ba": 1.23, "Sn": -0.4, "As": -1.03}, "mean_basin_volumes_Å3": {"Ba": 27.6, "Sn": 36.6, "As": 30.5}}, "structure": {"cell": {"a": 7.931, "c": 4.863}, "sites": [["Ba", "4g", 0.1822, 0.6822, 0], ["Sn", "2b", 0, 0, 0.5], ["As", "4h", 0.3876, 0.8876, 0.5]], "relaxed_in": "r²SCAN+rVV10", "starting_structure": "a calculated one from the Alexandria database"}, "ground_state": {"method": "r²SCAN+rVV10", "program": "our DFT code", "energy_above_hull_meV_per_atom": 112, "magnetic_order": "none"}, "notes_on_the_results": {"notes": ["The remaining notes are on the crystal's structure and ground state.", "Another structure of this formula, one built by analogy with a form of Ba₂GeAs₂, in space group P2_1/c, lies 100 meV per atom below the crystal."]}, "run_times": {"this_property": ["Our DFT code, r²SCAN+rVV10 single point with Bader charges (10 atoms, 300 k-points): 74 s on 4 vCPUs (Intel Xeon)."]}}